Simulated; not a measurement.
{"formula": "PdH", "space_group": "Fm-3m", "property": "relaxed structure and ground state", "method": {"name": "PBE+D3", "program": "dft", "in_general": "The crystal is relaxed with density functional theory in a plane-wave PAW code, using PBE+D3, with spin. That is PBE, a GGA functional, with the D3(BJ) correction for dispersion forces. DFT starts from a learned potential's guess (PET-MAD or PET-OMat) where that lies near the starting structure, and from the starting structure too where the guess goes far. A few collinear magnetic orders are tried wherever a moment survives, and the relaxation keeps the starting symmetry unless such an order lowers it. All this is at 0 K, for perfectly ordered crystals, without zero-point energy, spin–orbit coupling or a Hubbard U."}, "structure": {"cell": {"a": 4.078}, "sites": [["Pd", "4a", 0, 0, 0], ["H", "4b", 0.5, 0.5, 0.5]], "relaxed_in": "PBE+D3", "starting_structure": "a measured one from the Crystallography Open Database", "before_relaxation": {"space_group": "Fm-3m", "cell": {"a": 4.085}, "sites": [["Pd", "4a", 0, 0, 0], ["H", "4b", 0.5, 0.5, 0.5]]}}, "values": {"volume_Å3_per_atom": 8.48, "density_g_per_cm3": 10.52, "formation_energy_eV_per_atom": -0.114, "band_gap_eV": 0.0, "magnetic_order": "none"}, "measured": ["Measured at an unlisted temperature: a = 4.085 Å (Schirber and Morosin, Physical Review B 12, 117, 1975; COD 1539199). The relaxed volume is 0.5% smaller."], "notes_on_the_results": {"notes": ["Relaxed PdH: space group Fm-3m, 2 atoms in the primitive cell, 8.48 Å³ per atom, 10.52 g/cm³", "Neighbours: Pd has 6 H at 2.04 Å and 12 Pd at 2.88 Å [PdH₆ octahedron]. H has 6 Pd at 2.04 Å.", "Formation energy: −0.114 eV per atom, from fcc Pd (space group Fm-3m) and H₂ molecules.", "Magnetism: no moments. No lower state came from starting with parallel spins.", "Band gap (PBE+D3): none, so it is a metal. The density of states at the Fermi level, averaged over about 0.1 eV, is 0.24 per eV per atom."]}, "run_times": {"this_calculation": ["PBE+D3 single point, 4 runs (2 atoms): from 3 s (15×15×15 k-mesh, spin-polarised, light settings) to 6 s (8×8×8 k-mesh, spin-polarised) on 4 vCPUs, summing to 19 s.", "PBE+D3 relaxation, 2 runs (2 atoms): 8 s (23×23×23 k-mesh, 4 steps) and 11 s (17×17×17 k-mesh, 5 steps) on 4 vCPUs (Intel Xeon).", "PBE+D3 single point with band energies (2 atoms, 14×14×14 k-mesh, bands at 376 k-points): 3 s on 4 vCPUs (AMD EPYC).", "s-dftd3, D3 dispersion energies at several volumes (2 atoms): 1 s on 4 vCPUs (Intel Xeon).", "Together these used 2.8 vCPU-minutes."]}}